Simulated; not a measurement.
{"formula": "B2S2O9", "space_group": "C2", "property": "relaxed structure and formation energy", "method": {"name": "r²SCAN+rVV10", "program": "dft", "known_error": "On layered crystals in our tests, it missed measured formation enthalpies by 0.08 eV per atom and volumes by 1.9% on average. Its competing phases and elements may have used any of our builds. Put on one zero, their energies agreed within 0.13 meV per atom in nine of ten, but about one magnetic run in fifty ended in another state."}, "notes": ["A learned potential took the relaxation's first steps, and DFT finished it. No distortion of lower symmetry was looked for, except any that an order of spins or orbitals brings, so the crystal may be unstable against one.", "The hull is built from a list of measured and predicted phases of these elements, in the same method. Most of those were relaxed by a learned potential and then loosely by DFT, which in a few left the potential's cell as it was.", "A label such as O1 counts that element's sites, in the structure's order.", "Our list of phases has no other structure of this formula, so none was compared.", "The gap in r²SCAN+rVV10 is typically 20 to 30% too narrow, by our tests."], "structure": {"cell": {"a": 7.769, "b": 4.151, "c": 8.459, "beta": 95.16}, "sites": [["B", "4c", 0.0019, 0, 0.8536], ["S", "4c", 0.1679, 0.4986, 0.7291], ["O", "2a", 0, 0.8552, 0], ["O", "4c", 0.0361, 0.7659, 0.7253], ["O", "4c", 0.1321, 0.2671, 0.8615], ["O", "4c", 0.166, 0.1614, 0.208], ["O", "4c", 0.1685, 0.3501, 0.5798]], "relaxed_in": "r²SCAN+rVV10", "before_relaxation": {"source": "a calculated one from the Materials Project", "space_group": "C2", "cell": {"a": 7.781, "b": 4.178, "c": 8.689, "beta": 94.73}, "sites": [["B", "4c", 0.0022, 0, 0.8565], ["S", "4c", 0.1684, 0.4985, 0.7345], ["O", "2a", 0, 0.8599, 0], ["O", "4c", 0.0386, 0.7645, 0.7331], ["O", "4c", 0.1312, 0.2672, 0.8619], ["O", "4c", 0.1659, 0.1561, 0.2042], ["O", "4c", 0.1691, 0.3551, 0.589]]}}, "values": {"formation_energy_eV_per_atom": -1.78, "energy_above_hull_meV_per_atom": 0, "cohesive_energy_eV_per_atom": 5.2, "band_gap_eV": 7.7, "gap_is_direct": false, "least_direct_gap_eV": 7.94, "density_g_per_cm3": 2.81, "volume_Å3_per_atom": 10.45, "magnetic_order": "none", "dimensions_of_bonding": 2, "is_polar": true, "nearest_neighbours_Å": {"B–O": 1.38, "S–O": 1.41}, "neighbours": {"B": "4 O (1 at 1.38, 2 at 1.50 and 1 at 1.52 Å)", "S": "4 O (1 at 1.41, 2 at 1.51 and 1 at 1.52 Å)", "O1": "2 B at 1.38 Å (128° apart)", "O2, O3 and O4": "1 B at 1.50 to 1.52 Å and 1 S at 1.51 to 1.52 Å (B–O–S 127 to 129°)", "O5": "1 S at 1.41 Å"}, "lowest_mixture_of_other_formulas": [{"formula": "B2SO6", "space_group": "Ibam", "share_of_atoms": 0.692, "formation_energy_eV_per_atom": -1.973, "structure_is_from": "Alexandria"}, {"formula": "SO3", "space_group": "P2_1/c", "share_of_atoms": 0.308, "formation_energy_eV_per_atom": -1.164, "structure_is_from": "the Materials Project"}], "energy_above_that_mixture_meV_per_atom": -56}, "notes_on_the_results": {"notes": ["Through its 4 O, B shares corners with 1 B (B–O–B 128°) and 3 S. Through its 4 O, S shares corners with 3 B.", "The strongest bonds, judged by their lengths, form layers, and the shortest contact between those is O–O at 2.84 Å.", "The formation energy is relative to α-rhombohedral B, orthorhombic S₈ and O₂ molecules.", "No moments survive from a start with parallel spins.", "The band gap is indirect, from a point near k = (1, 0.31, 0) to Γ. The least direct gap lies at Γ. Here k is in the reciprocal axes of the conventional cell."]}, "run_times": {"relaxation_and_ground_state": ["r²SCAN+rVV10 single point (13 atoms, 72 k-points, spin-polarised): 5 s on 16 vCPUs (AMD EPYC).", "r²SCAN+rVV10 relaxation (13 atoms, 72 k-points, 11 steps): 37 s on 4 vCPUs (Intel Xeon).", "r²SCAN+rVV10 relaxation (13 atoms, 300 k-points, 2 steps): 7 s on 16 vCPUs (AMD EPYC).", "r²SCAN+rVV10 single point with band energies (13 atoms, 72 k-points, bands at 118 k-points): 9 s on 16 vCPUs (Intel Xeon).", "r²SCAN+rVV10 single point with band energies, 2 runs (13 atoms, 72 k-points): 6 s (bands at 20 k-points) and 6 s (bands at 15 k-points) on 4 vCPUs (AMD EPYC).", "Together these used 8.9 vCPU-minutes."]}}